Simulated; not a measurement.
{"formula": "BaCu2Te2", "space_group": "Pnma", "property": "quasiparticle band gap", "method": {"name": "G₀W₀ from r²SCAN with the DFT code's correction for the incomplete basis, without phonons or spin–orbit coupling, but for the values that name the coupling", "program": "The DFT code, with the basis correction from", "known_error": "In our tests on 40 compounds of Cu, G₀W₀ from r²SCAN with the basis correction and the self-energy's diagonal alone missed 26 measured band gaps by 0.3 eV on average (by 14% in the median) and by 0.8 at worst, and was too wide in 6 and too narrow in 20. It lay from 0.19 eV below to 0.78 eV above the 14 measured optical gaps, which excitons can lower, and differed from them by 7% in the median. Spin–orbit coupling was included in those tests."}, "notes": ["For the gap with spin–orbit coupling, each band edge is moved as the coupling moves it in r²SCAN."], "caution": "The crystal's structure or ground state is in some doubt; see the notes after the results.", "structure": {"cell": {"a": 10.025, "b": 4.42, "c": 11.434}, "sites": [["Ba", "4c", 0.242, 0.25, 0.1772], ["Cu", "4c", 0.0542, 0.25, 0.887], ["Cu", "4c", 0.0749, 0.25, 0.4558], ["Te", "4c", 0.3401, 0.25, 0.4613], ["Te", "4c", 0.4765, 0.25, 0.8307]], "relaxed_in": "r²SCAN+rVV10", "starting_structure": "a calculated one from the Materials Project"}, "values": {"band_gap_eV": 1.39, "gap_type": "direct", "valence_top_at": "Γ", "conduction_bottom_at": "Γ", "least_direct_gap_eV": 1.39, "numerical_error_eV": 0.25, "quasiparticle_weight_at_valence_top": 0.74, "quasiparticle_weight_at_conduction_bottom": 0.78, "gap_between_the_same_states_in_r²SCAN_eV": 0.77, "gap_between_the_same_states_with_bare_exchange_eV": 7.1, "band_gap_with_spin_orbit_eV": 1.29, "least_direct_gap_with_spin_orbit_eV": 1.29}, "ground_state": {"method": "r²SCAN+rVV10", "program": "dft", "energy_above_hull_meV_per_atom": 16, "band_gap_eV": 0.74, "band_gap_with_spin_orbit_eV": 0.63, "magnetic_order": "none"}, "notes_on_the_results": {"notes": ["G₀W₀ starts from r²SCAN without rVV10, whose gap on this structure is 0.77 eV.", "On 12 k-points, with the screening and the empty bands cut off at 100 eV, G₀W₀'s gap is an unconverged 0.98 eV between the final edge states. Extrapolating the mesh, from 6 and 12 points, changes that by +0.03 eV. The DFT code's own correction for the incomplete basis, taken from two further runs on that finer mesh, one without it and one with it and with the program's own choice of bands and screening cutoff, changes it by +0.38 eV. The numerical error is about ±0.25 eV, mostly from the basis. The basis's share of that error isn't measured for this crystal, but is taken as 40% of the correction, and at least 0.25 eV.", "The compact d levels of Cu converge very slowly with the basis in GW, so where they form a band edge, the gap rests on the DFT code's correction for that basis, and may be off by a few tenths of an eV.", "As is usual, this G₀W₀ takes only the self-energy's diagonal, and linearises the quasiparticle equation. The weights Z are from the runs without the basis correction.", "The DFT code gives the quasiparticle levels and their correction for the basis, and our own scripts extrapolate them in k-points and interpolate them onto a denser mesh of k-points.", "The remaining notes are on the crystal's structure and ground state.", "Learned potentials relaxed some other structures of this formula and put them higher, and DFT didn't calculate them, so one may still be lower.", "The ground state's band edges weren't searched for again with spin–orbit coupling, so its gap with that may be too wide."]}, "run_times": {"this_property": ["G₀W₀@r²SCAN quasiparticle energies with their ground state, 2 runs (20 atoms, 1,310 bands, 100 eV screening cutoff): 54 s (12 k-points) and 58 s (6 k-points) on 16 vCPUs.", "r²SCAN+rVV10 single point with band energies (20 atoms, 63 k-points, bands at 5 k-points): 23 s on 4 vCPUs (Intel Xeon 6975P-C).", "G₀W₀@r²SCAN quasiparticle energies without the basis correction, with their ground state (20 atoms, 12 k-points, 1,310 bands, 100 eV screening cutoff): 2.7 min on 4 vCPUs (Intel Xeon).", "G₀W₀@r²SCAN quasiparticle energies with the basis correction, with their ground state (20 atoms, 12 k-points, 822 bands, 101 eV screening cutoff): 2.1 min on 4 vCPUs (Intel Xeon).", "r²SCAN single point, 2 runs (20 atoms): 19 s (20 k-points) and 25 s (84 k-points) on 4 vCPUs (Intel Xeon).", "r²SCAN single point with band energies (20 atoms, 63 k-points, bands at 77 k-points): 19 s on 16 vCPUs (AMD EPYC).", "r²SCAN single point with band energies, 2 runs (20 atoms, 63 k-points): 32 s (bands at 2 k-points) and 35 s (bands at 4 k-points) on 4 vCPUs (Intel Xeon 6975P-C).", "r²SCAN+SOC single point with band energies (20 atoms, 36 k-points, with a search for the band edges over many further k-points): 33 s on 16 vCPUs (AMD EPYC).", "r²SCAN+rVV10 single point with band energies (20 atoms, 63 k-points, bands at 2 k-points): 14 s on 16 vCPUs (Intel Xeon).", "Together these used 76 vCPU-minutes."]}}